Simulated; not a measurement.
{"material": "amorphous B₅₃Si₄₁P₆ oxide", "nominal_atomic_percent": {"B": 19.17, "O": 63.83, "P": 2.17, "Si": 14.83}, "how_its_cells_were_made": "The learned potential PET-MAD-S 1.6 cooled 6 melts of about 100 atoms (starting temperature 4200 to 4500 K) at 110 to 120 K/ps, with its pressure corrected to DFT's, to 45% of their starting temperature, and then to 300 K in a few ps. VASP, in r²SCAN+rVV10 without spin, then relaxed each glass's atoms and volume at 0 K. Springs kept the hot anions from pairing. So fast a quench leaves more disorder than a real glass has, and the composition may really crystallise or unmix.", "cell": "Number 5 of 6. One cell's values scatter about the glass's.", "atoms_in_the_cell": {"B": 20, "O": 65, "P": 2, "Si": 15}, "structure": {"method": "A learned potential's quench, last relaxed in r²SCAN+rVV10 by our DFT code.", "cubic_cell_side_angstrom": 10.961, "positions_angstrom": {"B": [[9.05, 10.93, 6.81], [0.56, 6.99, 0.24], [10.82, 8.86, 9.85], [7.22, 7.37, 10.23], [2.82, 1.99, 8.04], [4.72, 5.82, 6.03], [1.48, 1.42, 3.19], [0.51, 4.6, 0.44], [1.68, 8.35, 3.41], [10.56, 0.19, 5.01], [7.32, 1.69, 1.1], [8.64, 10.61, 1.37], [8.93, 6.61, 8.36], [6.2, 9.48, 5.31], [4.56, 0.51, 9.2], [5.74, 10.38, 7.39], [1.16, 3.83, 8.94], [1.95, 0.6, 6.2], [5.78, 5.6, 10.74], [9.58, 8.82, 7.83]], "O": [[8.21, 6.22, 4.45], [5.53, 0.48, 8.19], [2.22, 3.08, 8.88], [5.42, 3.35, 9.05], [6.7, 2.54, 6.98], [1.88, 7.27, 0.1], [5.02, 0.01, 10.39], [4.7, 5.14, 0.42], [2.73, 1.72, 3.64], [6.87, 4.71, 10.49], [7.98, 0.62, 0.62], [3.09, 9.56, 0.46], [9.9, 4.45, 3.29], [9.83, 4.77, 5.84], [6.36, 2.37, 0.27], [3.35, 1.02, 9.02], [5.48, 9.22, 1.32], [0.62, 3.63, 1.39], [1.75, 1.42, 7.22], [2.52, 9.29, 3.91], [9.25, 9.58, 6.78], [0.67, 8.75, 2.54], [6.06, 4.4, 2.57], [7.91, 9.79, 2.18], [1.77, 7.05, 3.76], [9.99, 10.47, 1.25], [5.38, 2.19, 3.8], [3.91, 3.11, 1.83], [3.68, 5.62, 2.76], [10.18, 10.58, 3.84], [4.38, 0.51, 1.95], [3.86, 2.52, 7.18], [10.53, 7.76, 10.63], [7.52, 2.17, 2.33], [0.46, 4.24, 7.7], [5.93, 6.88, 10.38], [0.41, 2.24, 3.51], [1.1, 9.39, 9.76], [4.96, 9.41, 4.73], [7.71, 3.62, 4.48], [3.39, 5.6, 5.42], [9.84, 9.37, 9.04], [5.59, 6.44, 4.99], [9.58, 0.72, 5.81], [6.45, 10.49, 6.22], [3.18, 0.06, 5.87], [0.91, 0.18, 5.35], [7.85, 2.72, 9.34], [9.11, 5.22, 8.22], [1.55, 4.53, 3.81], [7.93, 7.03, 9.14], [4.61, 6.62, 7.26], [9.69, 7.44, 7.63], [7.69, 8.15, 0.27], [5.27, 9.13, 7.72], [0.59, 4.39, 10.05], [7.15, 8.57, 5.0], [3.05, 8.53, 6.42], [0.19, 5.85, 0.88], [3.33, 8.15, 9.07], [1.28, 0.36, 2.36], [5.37, 4.58, 6.45], [8.39, 0.58, 7.84], [6.73, 7.41, 2.7], [9.35, 2.92, 7.36]], "P": [[9.96, 4.31, 7.29], [6.59, 3.27, 10.01]], "Si": [[6.92, 8.62, 1.66], [2.43, 8.61, 10.31], [6.84, 7.12, 4.31], [4.56, 4.58, 1.94], [5.24, 3.26, 7.29], [0.4, 3.78, 3.01], [2.65, 5.72, 4.02], [4.46, 10.34, 0.8], [4.1, 1.83, 2.82], [8.86, 4.77, 4.47], [3.41, 9.56, 5.23], [0.07, 10.26, 2.49], [4.06, 8.05, 7.62], [7.99, 2.12, 7.8], [6.65, 3.11, 3.36]]}}, "density": {"method": "The volume that VASP's r²SCAN+rVV10 gave after the learned potential's quench.", "known_error": "It was 4% from the measured density (root mean square) in 45 oxide glasses and dense films.", "g_per_cm3": 2.19}, "thermal_conductivity": {"method": "Calculated by the harmonic theory of Allen and Feldman, in r²SCAN+rVV10 without spin, by our plane-wave PAW DFT code. That relaxed the cell's atoms again at its volume, to 0.003 eV/Å, and found its force constants by perturbation theory, at 500 eV and Γ. They were interpolated to 4×4×4 wavevectors, with the long-ranged forces of the Born charges. A mode's diffusivity sums its couplings to the others by the heat flux, and we gave that sum's delta function a Gaussian's standard deviation of 1.8 meV, which is four spacings of the lower half of the modes. The modes have Bose–Einstein statistics, and the structure is frozen at every temperature. Anharmonicity, the long free paths of sound waves, any electrons' heat and a film's interfaces are left out.", "known_error": "It usually reads low, and it failed its check on films. For about 55 bulk oxide glasses at room temperature, it gave a median 0.8 of the measured value, and 0.65 to 1.1 for eight in ten. About a quarter of those were measured as diffusivities, which we multiplied by our own heat capacities. For 19 oxide and nitride films the median was 0.8 too, but that range was 0.5 to 1.6, and it predicted the changes between one laboratory's films no better than assuming none. In–Zn and In–Ga–Zn oxides read 0.45 to 0.75, and no oxide of Hf or Zr could be checked. Other temperatures are nearly unchecked, and the cold values can be much lower still, as Si₃N₄'s was at 100 K.", "at_300_k_w_per_m_k": 0.79, "along_x_y_and_z_at_300_k_w_per_m_k": [0.752, 0.863, 0.756], "by_temperature_w_per_m_k": {"100 K": 0.388, "150 K": 0.535, "200 K": 0.643, "250 K": 0.726, "300 K": 0.79, "400 K": 0.885, "500 K": 0.949, "600 K": 0.993}}, "dielectric_response": {"method": "Perturbation theory in r²SCAN+rVV10 by our DFT code, on a shifted 2×2×2 mesh, with the ions' part from the harmonic modes at Γ. One soft mode can dominate that part in a cell.", "known_error": "These weren't themselves checked against measurements. In 356 oxide cells both constants were a median 2% above those of a method in VASP, whose static constant erred by about 25% against measured oxides. That one was 1.6 to 1.8 times too high for five of nine films with much La or Zr, and only 0.4 to 0.6 of the four highest measured constants, those of Nb₂O₅, SrTa₂O₆, LaLuO₃ and a bismuth borate.", "electronic_dielectric_constant": 2.24, "static_dielectric_constant": 3.88, "mean_born_charges_e": {"B": 2.29, "O": -1.57, "P": 3.67, "Si": 3.28}}, "run_times": ["r²SCAN+rVV10 relaxation, perturbation theory with a field and Allen–Feldman sums in our DFT code (102 atoms): 405 s on 16 vCPUs (AMD EPYC)."]}